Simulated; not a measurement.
{"formula": "AgSiF5", "space_group": "C2/c", "property": "orbital make-up of the electronic states", "method": {"name": "r²SCAN, with Löwdin's projections of the states", "program": "our DFT code", "known_error": "In our tests on 61 crystals, our DFT code and VASP agreed within 0.05 eV on a centre and 1 point on a share nine times in ten, but another choice of orbitals often changes a share by 10 to 60% of itself, and typically moves a centre by 0.1 eV, or by 0.3 for an early metal's d and 0.7 for a metal's p."}, "notes": ["Our DFT code projects the states on free atoms' orbitals, made orthogonal by Löwdin's method, and our own script averages over energy, so counts and shares are approximate.", "A shell's centre is the mean energy of the middle 80% of its filled states, over all its element's atoms, and its marks are the means around their 10% and 90% points. Its count includes its share of the bonds, so a formally empty shell has one too.", "What a shell has below the lowest energy that is counted, as in the 2s bands of N, O and F, is left out, so its count can be short.", "Energies are from the valence-band top, and states are counted down to −12 eV. A shell may have gaps between its marks, so its centre is a mean and needn't be a level. Weight in a distant band can pull a mark far out, and the centre too.", "The shares of the highest filled and the lowest empty state are means over any states that are degenerate with them. Those within 0.3 eV can differ, since a flatter band nearby can outweigh that state.", "The remaining notes are on the crystal's structure and ground state.", "r²SCAN puts Cu's and Ag's filled d levels too high, so such a compound's gap is typically 1 to 2 eV too narrow, and can close."], "caution": "Some of these results are doubtful; see the notes after them.", "values": {"filled_shells": {"Ag 4d": {"electrons_per_atom": 10.0, "centre_eV": -0.5, "lower_mark_eV": -1.6, "upper_mark_eV": -0.1}, "Si 3p": {"electrons_per_atom": 0.6, "centre_eV": -6.88, "lower_mark_eV": -9.3, "upper_mark_eV": -4.3}, "F 2p": {"electrons_per_atom": 5.6, "centre_eV": -4.52, "lower_mark_eV": -7.3, "upper_mark_eV": -2.7}}, "shares_within_0.3_eV_of_the_valence_band_top_percent": {"Ag 4d": 88, "F 2p": 11, "the rest": 1}, "shares_within_0.3_eV_of_the_conduction_band_bottom_percent": {"F 2p": 3, "Ag 4d": 1, "Si 3p": 1, "the rest": 95}, "shares_of_the_highest_filled_state_percent": {"Ag 4d": 87, "F 2p": 12, "the rest": 1}, "shares_of_the_lowest_empty_state_percent": {"F 2p": 2, "Ag 4d": 1, "the rest": 97}}, "structure": {"cell": {"a": 8.419, "b": 6.61, "c": 7.034, "beta": 112.15}, "sites": [["Ag", "4e", 0, 0.4816, 0.25], ["Si", "4a", 0, 0, 0], ["F", "4e", 0, 0.053, 0.25], ["F", "8f", 0.0684, 0.2349, -0.0064], ["F", "8f", 0.1998, 0.0803, 0.6046]], "relaxed_in": "r²SCAN", "starting_structure": "a calculated one from the Alexandria database"}, "ground_state": {"method": "r²SCAN", "program": "our DFT code", "energy_above_hull_meV_per_atom": 40, "magnetic_order": "none"}, "notes_on_the_results": {"notes": ["The rest of the states lies in shells that aren't named, such as most elements' outer s, or in no orbital, as between the atoms. At the conduction-band bottom it is so large that the named shells are a poor description. Most metals' empty p shells aren't projected on, so their neighbours' counts and shares take in part of that weight."]}, "run_times": {"this_property": ["Our DFT code, r²SCAN single point with density of states (14 atoms, 100 k-points, 1,089-point k-mesh for the density of states): 31 s on 16 vCPUs (AMD EPYC)."]}}